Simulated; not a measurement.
{"series": "HBr splitting across the bonds of amorphous SiOCN with 11% H", "what_changes": "the bond", "about": "These values are gathered from the members' own records, and the series may have further members that aren't given here. A pair of members is compared in the methods that have both. The methods disagree on it if two put it in opposite orders, each by more than any stated margin, and it's otherwise too close to tell if one is within that margin. Signs are counted likewise. A percentage is null where the mean size is within the margin. Agreement between methods doesn't show that they're right.", "quantities": [{"quantity": "the lowest top over the free gas, in eV", "methods_and_checks": ["Plane-wave PAW DFT in VASP 6.6.1, at Γ, in periodic amorphous cells with no surface, which a learned potential quenched or annealed and DFT relaxed. The learned potential PET-MAD searched the bonds, and r²SCAN+rVV10 repeated a few. The other methods are single points at its structures. A molecule H–Y splits across a bond M–X, to give M–Y and X–H. It reacts, with no second one to help it, and energies have no zero-point term. A top is a path's highest saddle, and its barrier counts from the lowest minimum found before it, inside the film. A lowest value is among the few bonds that DFT repeated, and a typical one is a mean over about three near the potential's median. Energies over the free gas include the strain of making room in a cell of fixed volume, which a surface would spare, and which can outweigh the bonds' own energies in a dense film or for a large molecule. At a metal, Y usually ends among several cations, of which M is only one and needn't be the nearest, so a film's different bonds can give much the same products. In a silicate X may have no second Si, so that the reaction there cuts no bridge between two Si. These reactions missed our thin check against measurements: the lowest energies of reaction were about 1.1 eV (530%) too low, the measured ones lay between our lowest and typical ones, and one of three orders was wrong. In small molecules all four functionals put such tops about 0.2 eV (15%) under CCSD(T)'s, so their agreement doesn't bound the error. A typical value is also unsure by about 0.2 eV (11 to 27%), from the choice of bonds. In films with a metal, a harder search moved values by up to 0.4 eV (about half their size), and a large molecule's typical ones by far more."], "members": [{"member": "Si–C", "r²SCAN+rVV10": 0.48, "r²SCAN": 0.81, "rev-vdW-DF2": 0.65, "PBE0-D3(BJ)": 0.49}, {"member": "Si–N", "note": "M and X stay bonded.", "r²SCAN+rVV10": 0.05, "r²SCAN": 0.38, "rev-vdW-DF2": 0.11, "PBE0-D3(BJ)": -0.02}, {"member": "Si–O", "r²SCAN+rVV10": 0.29, "r²SCAN": 0.64, "rev-vdW-DF2": 0.33, "PBE0-D3(BJ)": 0.28}], "agreement": {"margin": 0.1, "all methods": {"on_each_member's_sign": {"agree": 2, "disagree": 0, "too_close_to_tell": 1}, "on_each_pair's_order": {"agree": 3, "disagree": 0}}, "r²SCAN against r²SCAN+rVV10": {"on_each_member's_sign": {"agree": 2, "disagree": 0, "too_close_to_tell": 1}, "on_each_pair's_order": {"agree": 3, "disagree": 0}, "mean_difference": 0.337, "mean_absolute_difference_as_percent_of_the_mean_size": 123.2, "mean_absolute_difference_in_changes_between_members_as_percent_of_their_mean_size": 4.7}, "rev-vdW-DF2 against r²SCAN+rVV10": {"on_each_member's_sign": {"agree": 2, "disagree": 0, "too_close_to_tell": 1}, "on_each_pair's_order": {"agree": 3, "disagree": 0}, "mean_difference": 0.09, "mean_absolute_difference_as_percent_of_the_mean_size": 32.9, "mean_absolute_difference_in_changes_between_members_as_percent_of_their_mean_size": 30.2}, "PBE0-D3(BJ) against r²SCAN+rVV10": {"on_each_member's_sign": {"agree": 2, "disagree": 0, "too_close_to_tell": 1}, "on_each_pair's_order": {"agree": 3, "disagree": 0}, "mean_difference": -0.0233, "mean_absolute_difference_as_percent_of_the_mean_size": 11.0, "mean_absolute_difference_in_changes_between_members_as_percent_of_their_mean_size": 18.6}}}, {"quantity": "the barrier at the bond with the lowest top, in eV", "methods_and_checks": ["Plane-wave PAW DFT in VASP 6.6.1, at Γ, in periodic amorphous cells with no surface, which a learned potential quenched or annealed and DFT relaxed. The learned potential PET-MAD searched the bonds, and r²SCAN+rVV10 repeated a few. The other methods are single points at its structures. A molecule H–Y splits across a bond M–X, to give M–Y and X–H. It reacts, with no second one to help it, and energies have no zero-point term. A top is a path's highest saddle, and its barrier counts from the lowest minimum found before it, inside the film. A lowest value is among the few bonds that DFT repeated, and a typical one is a mean over about three near the potential's median. Energies over the free gas include the strain of making room in a cell of fixed volume, which a surface would spare, and which can outweigh the bonds' own energies in a dense film or for a large molecule. At a metal, Y usually ends among several cations, of which M is only one and needn't be the nearest, so a film's different bonds can give much the same products. In a silicate X may have no second Si, so that the reaction there cuts no bridge between two Si. These reactions missed our thin check against measurements: the lowest energies of reaction were about 1.1 eV (530%) too low, the measured ones lay between our lowest and typical ones, and one of three orders was wrong. In small molecules all four functionals put such tops about 0.2 eV (15%) under CCSD(T)'s, so their agreement doesn't bound the error. A typical value is also unsure by about 0.2 eV (11 to 27%), from the choice of bonds. In films with a metal, a harder search moved values by up to 0.4 eV (about half their size), and a large molecule's typical ones by far more."], "members": [{"member": "Si–C", "r²SCAN+rVV10": 1.08, "r²SCAN": 1.09, "rev-vdW-DF2": 1.25, "PBE0-D3(BJ)": 1.13}, {"member": "Si–N", "note": "M and X stay bonded.", "r²SCAN+rVV10": 0.6, "r²SCAN": 0.61, "rev-vdW-DF2": 0.65, "PBE0-D3(BJ)": 0.59}, {"member": "Si–O", "r²SCAN+rVV10": 0.89, "r²SCAN": 0.92, "rev-vdW-DF2": 0.93, "PBE0-D3(BJ)": 0.93}], "agreement": {"margin": 0.1, "all methods": {"on_each_member's_sign": {"agree": 3, "disagree": 0}, "on_each_pair's_order": {"agree": 3, "disagree": 0}}, "r²SCAN against r²SCAN+rVV10": {"on_each_member's_sign": {"agree": 3, "disagree": 0}, "on_each_pair's_order": {"agree": 3, "disagree": 0}, "mean_difference": 0.0167, "mean_absolute_difference_as_percent_of_the_mean_size": 1.9, "mean_absolute_difference_in_changes_between_members_as_percent_of_their_mean_size": 4.2}, "rev-vdW-DF2 against r²SCAN+rVV10": {"on_each_member's_sign": {"agree": 3, "disagree": 0}, "on_each_pair's_order": {"agree": 3, "disagree": 0}, "mean_difference": 0.0867, "mean_absolute_difference_as_percent_of_the_mean_size": 10.1, "mean_absolute_difference_in_changes_between_members_as_percent_of_their_mean_size": 27.1}, "PBE0-D3(BJ) against r²SCAN+rVV10": {"on_each_member's_sign": {"agree": 3, "disagree": 0}, "on_each_pair's_order": {"agree": 3, "disagree": 0}, "mean_difference": 0.0267, "mean_absolute_difference_as_percent_of_the_mean_size": 3.9, "mean_absolute_difference_in_changes_between_members_as_percent_of_their_mean_size": 12.5}}}, {"quantity": "the lowest energy of reaction, in eV", "methods_and_checks": ["Plane-wave PAW DFT in VASP 6.6.1, at Γ, in periodic amorphous cells with no surface, which a learned potential quenched or annealed and DFT relaxed. The learned potential PET-MAD searched the bonds, and r²SCAN+rVV10 repeated a few. The other methods are single points at its structures. A molecule H–Y splits across a bond M–X, to give M–Y and X–H. It reacts, with no second one to help it, and energies have no zero-point term. A top is a path's highest saddle, and its barrier counts from the lowest minimum found before it, inside the film. A lowest value is among the few bonds that DFT repeated, and a typical one is a mean over about three near the potential's median. Energies over the free gas include the strain of making room in a cell of fixed volume, which a surface would spare, and which can outweigh the bonds' own energies in a dense film or for a large molecule. At a metal, Y usually ends among several cations, of which M is only one and needn't be the nearest, so a film's different bonds can give much the same products. In a silicate X may have no second Si, so that the reaction there cuts no bridge between two Si. These reactions missed our thin check against measurements: the lowest energies of reaction were about 1.1 eV (530%) too low, the measured ones lay between our lowest and typical ones, and one of three orders was wrong. In small molecules all four functionals put such tops about 0.2 eV (15%) under CCSD(T)'s, so their agreement doesn't bound the error. A typical value is also unsure by about 0.2 eV (11 to 27%), from the choice of bonds. In films with a metal, a harder search moved values by up to 0.4 eV (about half their size), and a large molecule's typical ones by far more."], "members": [{"member": "Si–C", "r²SCAN+rVV10": -2.68, "r²SCAN": -2.35, "rev-vdW-DF2": -2.18, "PBE0-D3(BJ)": -2.89}, {"member": "Si–N", "r²SCAN+rVV10": -1.01, "r²SCAN": -0.7, "rev-vdW-DF2": -0.99, "PBE0-D3(BJ)": -1.05}, {"member": "Si–O", "r²SCAN+rVV10": -0.36, "r²SCAN": -0.05, "rev-vdW-DF2": -0.09, "PBE0-D3(BJ)": -0.59}], "agreement": {"margin": 0.1, "all methods": {"on_each_member's_sign": {"agree": 2, "disagree": 0, "too_close_to_tell": 1}, "on_each_pair's_order": {"agree": 3, "disagree": 0}}, "r²SCAN against r²SCAN+rVV10": {"on_each_member's_sign": {"agree": 2, "disagree": 0, "too_close_to_tell": 1}, "on_each_pair's_order": {"agree": 3, "disagree": 0}, "mean_difference": 0.317, "mean_absolute_difference_as_percent_of_the_mean_size": 23.5, "mean_absolute_difference_in_changes_between_members_as_percent_of_their_mean_size": 0.9}, "rev-vdW-DF2 against r²SCAN+rVV10": {"on_each_member's_sign": {"agree": 2, "disagree": 0, "too_close_to_tell": 1}, "on_each_pair's_order": {"agree": 3, "disagree": 0}, "mean_difference": 0.263, "mean_absolute_difference_as_percent_of_the_mean_size": 19.5, "mean_absolute_difference_in_changes_between_members_as_percent_of_their_mean_size": 20.7}, "PBE0-D3(BJ) against r²SCAN+rVV10": {"on_each_member's_sign": {"agree": 3, "disagree": 0}, "on_each_pair's_order": {"agree": 3, "disagree": 0}, "mean_difference": -0.16, "mean_absolute_difference_as_percent_of_the_mean_size": 11.9, "mean_absolute_difference_in_changes_between_members_as_percent_of_their_mean_size": 8.2}}}, {"quantity": "a typical top over the free gas, in eV", "methods_and_checks": ["Plane-wave PAW DFT in VASP 6.6.1, at Γ, in periodic amorphous cells with no surface, which a learned potential quenched or annealed and DFT relaxed. The learned potential PET-MAD searched the bonds, and r²SCAN+rVV10 repeated a few. The other methods are single points at its structures. A molecule H–Y splits across a bond M–X, to give M–Y and X–H. It reacts, with no second one to help it, and energies have no zero-point term. A top is a path's highest saddle, and its barrier counts from the lowest minimum found before it, inside the film. A lowest value is among the few bonds that DFT repeated, and a typical one is a mean over about three near the potential's median. Energies over the free gas include the strain of making room in a cell of fixed volume, which a surface would spare, and which can outweigh the bonds' own energies in a dense film or for a large molecule. At a metal, Y usually ends among several cations, of which M is only one and needn't be the nearest, so a film's different bonds can give much the same products. In a silicate X may have no second Si, so that the reaction there cuts no bridge between two Si. These reactions missed our thin check against measurements: the lowest energies of reaction were about 1.1 eV (530%) too low, the measured ones lay between our lowest and typical ones, and one of three orders was wrong. In small molecules all four functionals put such tops about 0.2 eV (15%) under CCSD(T)'s, so their agreement doesn't bound the error. A typical value is also unsure by about 0.2 eV (11 to 27%), from the choice of bonds. In films with a metal, a harder search moved values by up to 0.4 eV (about half their size), and a large molecule's typical ones by far more."], "members": [{"member": "Si–C", "note": "It's over 3 bonds. The potential found a path of this reaction's own at only 13 of 24 random bonds. A doubt at one of them: The path's stretches weren't all joined by saddles' own descents, so it may have a further hump. A doubt at one of them: The path's stretches weren't all joined by saddles' own descents, so it may have a further hump.", "r²SCAN+rVV10": 1.83, "r²SCAN": 2.19, "rev-vdW-DF2": 1.89, "PBE0-D3(BJ)": 1.86}, {"member": "Si–N", "note": "It's over 3 bonds. The potential found a path of this reaction's own at only 9 of 24 random bonds. M and X stay bonded at 2 of them.", "r²SCAN+rVV10": 1.67, "r²SCAN": 2.03, "rev-vdW-DF2": 1.66, "PBE0-D3(BJ)": 1.61}, {"member": "Si–O", "note": "It's over 3 bonds. The potential found a path of this reaction's own at only 11 of 24 random bonds. M and X stay bonded at 2 of them. A doubt at one of them: The path's own end is only 0.18 eV under its top, so the way on to the products' lowest form may pass higher.", "r²SCAN+rVV10": 2.11, "r²SCAN": 2.48, "rev-vdW-DF2": 2.08, "PBE0-D3(BJ)": 1.99}], "agreement": {"margin": 0.1, "all methods": {"on_each_member's_sign": {"agree": 3, "disagree": 0}, "on_each_pair's_order": {"agree": 3, "disagree": 0}}, "r²SCAN against r²SCAN+rVV10": {"on_each_member's_sign": {"agree": 3, "disagree": 0}, "on_each_pair's_order": {"agree": 3, "disagree": 0}, "mean_difference": 0.363, "mean_absolute_difference_as_percent_of_the_mean_size": 19.4, "mean_absolute_difference_in_changes_between_members_as_percent_of_their_mean_size": 2.3}, "rev-vdW-DF2 against r²SCAN+rVV10": {"on_each_member's_sign": {"agree": 3, "disagree": 0}, "on_each_pair's_order": {"agree": 3, "disagree": 0}, "mean_difference": 0.00667, "mean_absolute_difference_as_percent_of_the_mean_size": 1.8, "mean_absolute_difference_in_changes_between_members_as_percent_of_their_mean_size": 20.5}, "PBE0-D3(BJ) against r²SCAN+rVV10": {"on_each_member's_sign": {"agree": 3, "disagree": 0}, "on_each_pair's_order": {"agree": 3, "disagree": 0}, "mean_difference": -0.05, "mean_absolute_difference_as_percent_of_the_mean_size": 3.7, "mean_absolute_difference_in_changes_between_members_as_percent_of_their_mean_size": 34.1}}}, {"quantity": "a typical barrier, in eV", "methods_and_checks": ["Plane-wave PAW DFT in VASP 6.6.1, at Γ, in periodic amorphous cells with no surface, which a learned potential quenched or annealed and DFT relaxed. The learned potential PET-MAD searched the bonds, and r²SCAN+rVV10 repeated a few. The other methods are single points at its structures. A molecule H–Y splits across a bond M–X, to give M–Y and X–H. It reacts, with no second one to help it, and energies have no zero-point term. A top is a path's highest saddle, and its barrier counts from the lowest minimum found before it, inside the film. A lowest value is among the few bonds that DFT repeated, and a typical one is a mean over about three near the potential's median. Energies over the free gas include the strain of making room in a cell of fixed volume, which a surface would spare, and which can outweigh the bonds' own energies in a dense film or for a large molecule. At a metal, Y usually ends among several cations, of which M is only one and needn't be the nearest, so a film's different bonds can give much the same products. In a silicate X may have no second Si, so that the reaction there cuts no bridge between two Si. These reactions missed our thin check against measurements: the lowest energies of reaction were about 1.1 eV (530%) too low, the measured ones lay between our lowest and typical ones, and one of three orders was wrong. In small molecules all four functionals put such tops about 0.2 eV (15%) under CCSD(T)'s, so their agreement doesn't bound the error. A typical value is also unsure by about 0.2 eV (11 to 27%), from the choice of bonds. In films with a metal, a harder search moved values by up to 0.4 eV (about half their size), and a large molecule's typical ones by far more."], "members": [{"member": "Si–C", "note": "It's over 3 bonds. The potential found a path of this reaction's own at only 13 of 24 random bonds. A doubt at one of them: The path's stretches weren't all joined by saddles' own descents, so it may have a further hump. A doubt at one of them: The path's stretches weren't all joined by saddles' own descents, so it may have a further hump.", "r²SCAN+rVV10": 2.41, "r²SCAN": 2.45, "rev-vdW-DF2": 2.47, "PBE0-D3(BJ)": 2.49}, {"member": "Si–N", "note": "It's over 3 bonds. The potential found a path of this reaction's own at only 9 of 24 random bonds. M and X stay bonded at 2 of them.", "r²SCAN+rVV10": 2.18, "r²SCAN": 2.22, "rev-vdW-DF2": 2.14, "PBE0-D3(BJ)": 2.16}, {"member": "Si–O", "note": "It's over 3 bonds. The potential found a path of this reaction's own at only 11 of 24 random bonds. M and X stay bonded at 2 of them. A doubt at one of them: The path's own end is only 0.18 eV under its top, so the way on to the products' lowest form may pass higher.", "r²SCAN+rVV10": 2.14, "r²SCAN": 2.18, "rev-vdW-DF2": 2.06, "PBE0-D3(BJ)": 2.11}], "agreement": {"margin": 0.1, "all methods": {"on_each_member's_sign": {"agree": 3, "disagree": 0}, "on_each_pair's_order": {"agree": 2, "disagree": 0, "too_close_to_tell": 1}}, "r²SCAN against r²SCAN+rVV10": {"on_each_member's_sign": {"agree": 3, "disagree": 0}, "on_each_pair's_order": {"agree": 2, "disagree": 0, "too_close_to_tell": 1}, "mean_difference": 0.04, "mean_absolute_difference_as_percent_of_the_mean_size": 1.8, "mean_absolute_difference_in_changes_between_members_as_percent_of_their_mean_size": 0.0}, "rev-vdW-DF2 against r²SCAN+rVV10": {"on_each_member's_sign": {"agree": 3, "disagree": 0}, "on_each_pair's_order": {"agree": 2, "disagree": 0, "too_close_to_tell": 1}, "mean_difference": -0.02, "mean_absolute_difference_as_percent_of_the_mean_size": 2.7, "mean_absolute_difference_in_changes_between_members_as_percent_of_their_mean_size": 51.9}, "PBE0-D3(BJ) against r²SCAN+rVV10": {"on_each_member's_sign": {"agree": 3, "disagree": 0}, "on_each_pair's_order": {"agree": 2, "disagree": 0, "too_close_to_tell": 1}, "mean_difference": 0.01, "mean_absolute_difference_as_percent_of_the_mean_size": 1.9, "mean_absolute_difference_in_changes_between_members_as_percent_of_their_mean_size": 40.7}}}, {"quantity": "a typical energy of reaction, in eV", "methods_and_checks": ["Plane-wave PAW DFT in VASP 6.6.1, at Γ, in periodic amorphous cells with no surface, which a learned potential quenched or annealed and DFT relaxed. The learned potential PET-MAD searched the bonds, and r²SCAN+rVV10 repeated a few. The other methods are single points at its structures. A molecule H–Y splits across a bond M–X, to give M–Y and X–H. It reacts, with no second one to help it, and energies have no zero-point term. A top is a path's highest saddle, and its barrier counts from the lowest minimum found before it, inside the film. A lowest value is among the few bonds that DFT repeated, and a typical one is a mean over about three near the potential's median. Energies over the free gas include the strain of making room in a cell of fixed volume, which a surface would spare, and which can outweigh the bonds' own energies in a dense film or for a large molecule. At a metal, Y usually ends among several cations, of which M is only one and needn't be the nearest, so a film's different bonds can give much the same products. In a silicate X may have no second Si, so that the reaction there cuts no bridge between two Si. These reactions missed our thin check against measurements: the lowest energies of reaction were about 1.1 eV (530%) too low, the measured ones lay between our lowest and typical ones, and one of three orders was wrong. In small molecules all four functionals put such tops about 0.2 eV (15%) under CCSD(T)'s, so their agreement doesn't bound the error. A typical value is also unsure by about 0.2 eV (11 to 27%), from the choice of bonds. In films with a metal, a harder search moved values by up to 0.4 eV (about half their size), and a large molecule's typical ones by far more."], "members": [{"member": "Si–C", "note": "It's over 3 bonds. The potential found a path of this reaction's own at only 13 of 24 random bonds.", "r²SCAN+rVV10": 0.53, "r²SCAN": 0.91, "rev-vdW-DF2": 0.64, "PBE0-D3(BJ)": 0.45}, {"member": "Si–N", "note": "It's over 3 bonds. The potential found a path of this reaction's own at only 9 of 24 random bonds. M and X stay bonded at 2 of them.", "r²SCAN+rVV10": 0.77, "r²SCAN": 1.1, "rev-vdW-DF2": 0.78, "PBE0-D3(BJ)": 0.68}, {"member": "Si–O", "note": "It's over 3 bonds. The potential found a path of this reaction's own at only 11 of 24 random bonds. M and X stay bonded at 2 of them.", "r²SCAN+rVV10": 1.58, "r²SCAN": 1.96, "rev-vdW-DF2": 1.54, "PBE0-D3(BJ)": 1.49}], "agreement": {"margin": 0.1, "all methods": {"on_each_member's_sign": {"agree": 3, "disagree": 0}, "on_each_pair's_order": {"agree": 3, "disagree": 0}}, "r²SCAN against r²SCAN+rVV10": {"on_each_member's_sign": {"agree": 3, "disagree": 0}, "on_each_pair's_order": {"agree": 3, "disagree": 0}, "mean_difference": 0.363, "mean_absolute_difference_as_percent_of_the_mean_size": 37.8, "mean_absolute_difference_in_changes_between_members_as_percent_of_their_mean_size": 4.8}, "rev-vdW-DF2 against r²SCAN+rVV10": {"on_each_member's_sign": {"agree": 3, "disagree": 0}, "on_each_pair's_order": {"agree": 3, "disagree": 0}, "mean_difference": 0.0267, "mean_absolute_difference_as_percent_of_the_mean_size": 5.6, "mean_absolute_difference_in_changes_between_members_as_percent_of_their_mean_size": 14.3}, "PBE0-D3(BJ) against r²SCAN+rVV10": {"on_each_member's_sign": {"agree": 3, "disagree": 0}, "on_each_pair's_order": {"agree": 3, "disagree": 0}, "mean_difference": -0.0867, "mean_absolute_difference_as_percent_of_the_mean_size": 9.0, "mean_absolute_difference_in_changes_between_members_as_percent_of_their_mean_size": 1.0}}}]}